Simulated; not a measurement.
{"guest": "O", "face": "Ru(10-11)", "about": "O on the face and between the atoms under it. That bears on whether it gathers at the face of a growing film of Ru, or is buried in it. The face was cut from the crystal with a = 2.71, c = 4.28 Å.", "coverage": "1 O atom in the cell, or 1.5 on each nm²", "method": "Plane-wave PAW DFT in VASP 6.6.1, with its usual datasets at 450 eV. rev-vdW-DF2 made the structures, from the proposals of the learned potential PET-MAD. RPBE, BEEF-vdW and r²SCAN+rVV10 are single points on those, with all lengths scaled to each one's own lattice. The face is an ideal one, in a small cell with no other defect, and energies are electronic unless they say otherwise. The slab is Ru60, 10.5 Å thick with its lowest 20 atoms held, in a cell of 0.66 nm² by 24.1 Å. Its k-mesh is 3×3 for structures and 4×4 shifted for energies, which are extrapolated from a Gaussian smearing of 0.2 eV, and have a dipole correction. The slab's runs have no spin, and each state was tested for a magnet from one start in rev-vdW-DF2. Against rev-vdW-DF2's, lengths are +0.9% in RPBE, +0.8% in BEEF-vdW, -0.3% in r²SCAN+rVV10. A depth is measured from the surface that a ball of radius 4 Å traces as it rolls over the film's nuclei. An atom is on the face where that is negative, shallow down to 2.15 Å, and deep from there to 4.3 Å.", "search": "PET-MAD relaxed 200 starts of the atom, on the face and under it, and found 21 minima that leave the other atoms on their sites. DFT relaxed the lowest few of each zone. A zone's state is the lowest that ended there. Any structure in which whole planes of the film had slid was set aside, even if lower, since these values are for the unfaulted film. PET-MAD then tried 59 bands between near minima, and 48 pushes of the atom. A top is the highest saddle that DFT converged on the lowest route that was found between two states, and was followed down on both sides. A route may begin at any site on the face whose depth is less than −0.8 Å, since moves along the face are taken to be easier. A lower state or route may exist, and a hop this near the face needn't have the bulk's barrier.", "known_errors": ["Our check against measurements, mostly quoted ones, had only lone atoms in pure metals, with no halogen and only two on a lattice site. It added the interstitials' zero-point energies. For the deepest H's energy against the enthalpy of solution in the bulk, in 14 cases (H), rev-vdW-DF2 was off by a mean 0.11 eV (24% of their mean size), and by 21% in the changes between them, which met our mark. The first figure is 42% in RPBE, 52% in BEEF-vdW and 23% in r²SCAN+rVV10. For the face's state against the deepest, beside the enthalpy of segregation, in 15 cases (C, S, Si and H), rev-vdW-DF2 was off by a mean 0.29 eV (23% of their mean size), and by 56% in the changes between them, which missed our mark. The first figure is 25% in RPBE, 25% in BEEF-vdW and 30% in r²SCAN+rVV10. Those on a lattice site were off by 0.70 eV (50%) and 0.75 eV (79%), against measurements that we had marked beforehand as weak.", "For the barriers against measured ones, most of which are of diffusion in the bulk and were set beside the inner hop's, in 15 cases (C, H, N and O), rev-vdW-DF2 was off by a mean 0.24 eV (18% of their mean size), and by 34% in the changes between them, which missed our mark. The first figure is 17% in RPBE, 19% in BEEF-vdW and 19% in r²SCAN+rVV10.", "In random samples, the differences between a case's states and tops moved by a mean 0.01 eV (1% of their mean size) and at most 0.10 eV, in 174 cases, with two more k-points each way in rev-vdW-DF2. Lone atoms' formation energies then moved by a mean 0.01 eV (1% of their mean size) and at most 0.14 eV, in 171 cases. The Bader charges' grid wasn't tested.", "Our DFT code, a second code with its own datasets, differed on the energies between states and tops by a mean 0.02 eV (1% of their mean size) and at most 0.14 eV, in 122 cases, and in r²SCAN+rVV10 by a mean 0.02 eV (1% of their mean size) and at most 0.15 eV, in 122 cases. It didn't repeat the formation energies.", "On lattice sites, a larger slab moved those differences in rev-vdW-DF2 by a mean 0.11 eV (13% of their mean size) and at most 0.53 eV, in 18 cases, and the formation energies by a mean 0.09 eV (5% of their mean size) and at most 0.59 eV, in 20 cases.", "Between the atoms, a larger slab moved those differences in rev-vdW-DF2 by a mean 0.08 eV (4% of their mean size) and at most 0.37 eV, in 9 cases, and the formation energies by a mean 0.05 eV (4% of their mean size) and at most 0.20 eV, in 9 cases.", "With three times the starts, on the same potential, 1 of 119 states and 1 of 15 tops were new or over 0.05 eV lower."], "states": {"on the face": {"formation_energy_eV": {"from": "H2O less H2, in the gas", "rev-vdW-DF2": -0.68, "RPBE": -0.29, "BEEF-vdW": -0.47, "r²SCAN+rVV10": -0.7, "range": "0.41 eV, 77% of their mean size", "signs": "agree"}, "in_rev-vdW-DF2": {"depth_Å": -1.62, "height_over_the_clean_face's_outermost_atoms_Å": 1.27, "nearest_neighbours_Å": {"Ru": [2.01, 2.01, 2.03]}, "bader_charge_e": -0.82, "largest_move_of_a_film_atom_Å": 0.06, "strain_energy_of_the_film_without_its_guests_on_the_structures_mesh_eV": 0.1, "wavenumbers_cm-1": "298 325 535", "it_and_its_neighbours_Å": "O 0.00 0.00 1.27; Ru 1.60 -0.10 0.06; Ru -0.60 1.49 0.06; Ru -0.78 -1.09 -0.25"}}, "shallow": {"formation_energy_eV": {"from": "H2O less H2, in the gas", "rev-vdW-DF2": 2.45, "RPBE": 2.93, "BEEF-vdW": 2.62, "r²SCAN+rVV10": 2.47, "range": "0.48 eV, 18% of their mean size", "signs": "agree"}, "energy_over_that_on_the_face_eV": {"rev-vdW-DF2": 3.13, "RPBE": 3.22, "BEEF-vdW": 3.09, "r²SCAN+rVV10": 3.16, "range": "0.13 eV, 4% of their mean size", "signs": "agree"}, "in_rev-vdW-DF2": {"depth_Å": 0.41, "height_over_the_clean_face's_outermost_atoms_Å": -0.67, "nearest_neighbours_Å": {"Ru": [1.91, 1.92, 1.99, 1.99]}, "bader_charge_e": -0.92, "largest_move_of_a_film_atom_Å": 0.56, "strain_energy_of_the_film_without_its_guests_on_the_structures_mesh_eV": 1.99, "wavenumbers_cm-1": "453 534 642", "it_and_its_neighbours_Å": "O 0.00 0.00 -0.67; Ru -0.95 -1.32 0.33; Ru 1.05 1.45 0.02; Ru 1.03 -1.02 -2.04; Ru -1.30 0.65 -2.04"}}, "deep": {"formation_energy_eV": {"from": "H2O less H2, in the gas", "rev-vdW-DF2": 3.37, "RPBE": 3.81, "BEEF-vdW": 3.55, "r²SCAN+rVV10": 3.4, "range": "0.44 eV, 12% of their mean size", "signs": "agree"}, "energy_over_that_on_the_face_eV": {"rev-vdW-DF2": 4.05, "RPBE": 4.1, "BEEF-vdW": 4.02, "r²SCAN+rVV10": 4.1, "range": "0.08 eV, 2% of their mean size", "signs": "agree"}, "in_rev-vdW-DF2": {"depth_Å": 2.98, "height_over_the_clean_face's_outermost_atoms_Å": -3.49, "nearest_neighbours_Å": {"Ru": [1.89, 1.92, 1.92, 1.92]}, "bader_charge_e": -0.92, "largest_move_of_a_film_atom_Å": 0.39, "strain_energy_of_the_film_without_its_guests_on_the_structures_mesh_eV": 2.0, "wavenumbers_cm-1": "592 611 712", "it_and_its_neighbours_Å": "O 0.00 0.00 -3.49; Ru -0.93 -1.30 -4.50; Ru 1.85 0.01 -3.99; Ru -0.58 1.76 -3.99; Ru -0.09 -0.12 -1.57"}}}, "barriers": {"rates": "By transition-state theory for one atom, at kT/h over the highest in free energy of the top and the two states, with no tunnelling or count of equivalent paths. Only that atom vibrates, harmonically and as in rev-vdW-DF2, with modes under 50 cm⁻¹ raised to that. At a top it has the two modes across its own motion.", "°C": [200, 300, 400], "from the face to the shallow state": {"route": "PET-MAD's route has 1 saddle.", "inward": {"barrier_eV": {"rev-vdW-DF2": 3.21, "RPBE": 3.28, "BEEF-vdW": 3.11, "r²SCAN+rVV10": 3.23, "range": "0.17 eV, 5% of their mean size"}, "rev-vdW-DF2_zero_point_change_to_the_top_eV": -0.02, "rev-vdW-DF2_prefactor_at_300_°C_per_s": "6.3e+12", "log10_rate_constant_per_s": {"rev-vdW-DF2": [-21.2, -15.2, -11.0], "RPBE": [-21.9, -15.8, -11.5], "BEEF-vdW": [-20.5, -14.7, -10.5], "r²SCAN+rVV10": [-21.4, -15.4, -11.2], "range": [1.4, 1.1, 1.0]}}, "outward": {"barrier_eV": {"rev-vdW-DF2": 0.08, "RPBE": 0.05, "BEEF-vdW": 0.02, "r²SCAN+rVV10": 0.07, "range": "0.06 eV, of values near zero"}, "rev-vdW-DF2_zero_point_change_to_the_top_eV": -0.05, "rev-vdW-DF2_prefactor_at_300_°C_per_s": "1.2e+13", "log10_rate_constant_per_s": {"rev-vdW-DF2": [12.7, 12.8, 12.9], "RPBE": [13.0, 13.0, 13.1], "BEEF-vdW": [13.0, 13.1, 13.1], "r²SCAN+rVV10": [12.8, 12.9, 13.0], "range": [0.3, 0.3, 0.2]}}, "top_in_rev-vdW-DF2": {"depth_Å": 0.32, "height_over_the_clean_face's_outermost_atoms_Å": -0.48, "nearest_neighbours_Å": {"Ru": [1.9, 1.96, 2.04, 2.04]}, "bader_charge_e": -0.92, "largest_move_of_a_film_atom_Å": 0.8, "strain_energy_of_the_film_without_its_guests_on_the_structures_mesh_eV": 2.17, "wavenumbers_cm-1": "369 451", "it_and_its_neighbours_Å": "O 0.00 0.00 -0.48; Ru -0.88 -1.23 0.66; Ru 1.13 1.57 -0.16; Ru -1.09 0.84 -1.98; Ru 1.14 -0.77 -1.98"}, "minima_on_its_two_sides_in_rev-vdW-DF2": {"outer": {"is": "shallow", "depth_Å": 0.31, "eV_against_the_top_on_the_structures_mesh": -0.05}, "inner": {"is": "shallow", "depth_Å": 0.42, "eV_against_the_top_on_the_structures_mesh": -0.07}}}, "from the shallow state to the deep state": {"route": "PET-MAD's route has 5 saddles, of which DFT tried the highest 4.", "inward": {"barrier_eV": {"rev-vdW-DF2": 2.26, "RPBE": 2.18, "BEEF-vdW": 2.15, "r²SCAN+rVV10": 2.38, "range": "0.23 eV, 10% of their mean size"}, "rev-vdW-DF2_zero_point_change_to_the_top_eV": -0.02, "rev-vdW-DF2_prefactor_at_300_°C_per_s": "7.5e+12", "log10_rate_constant_per_s": {"rev-vdW-DF2": [-11.1, -6.9, -3.9], "RPBE": [-10.2, -6.1, -3.3], "BEEF-vdW": [-9.9, -5.9, -3.1], "r²SCAN+rVV10": [-12.2, -7.8, -4.7], "range": [2.3, 1.9, 1.6]}}, "outward": {"barrier_eV": {"rev-vdW-DF2": 1.35, "RPBE": 1.3, "BEEF-vdW": 1.23, "r²SCAN+rVV10": 1.44, "range": "0.21 eV, 16% of their mean size"}, "rev-vdW-DF2_zero_point_change_to_the_top_eV": -0.04, "rev-vdW-DF2_prefactor_at_300_°C_per_s": "9.4e+12", "log10_rate_constant_per_s": {"rev-vdW-DF2": [-1.0, 1.5, 3.2], "RPBE": [-0.5, 1.9, 3.5], "BEEF-vdW": [0.2, 2.5, 4.1], "r²SCAN+rVV10": [-2.1, 0.6, 2.5], "range": [2.3, 1.9, 1.6]}}, "top_in_rev-vdW-DF2": {"depth_Å": 3.06, "height_over_the_clean_face's_outermost_atoms_Å": -3.45, "nearest_neighbours_Å": {"Ru": [1.89, 1.9, 1.9]}, "bader_charge_e": -0.94, "largest_move_of_a_film_atom_Å": 0.55, "strain_energy_of_the_film_without_its_guests_on_the_structures_mesh_eV": 2.27, "wavenumbers_cm-1": "591 709", "it_and_its_neighbours_Å": "O 0.00 0.00 -3.45; Ru 0.53 0.73 -1.78; Ru -1.76 0.18 -4.14; Ru 0.74 -1.61 -4.13"}, "minima_on_its_two_sides_in_rev-vdW-DF2": {"outer": {"is": "deep", "depth_Å": 3.49, "eV_against_the_top_on_the_structures_mesh": -0.97}, "inner": {"is": "deep", "depth_Å": 2.48, "eV_against_the_top_on_the_structures_mesh": -1.21}}}}, "run_times": ["rev-vdW-DF2 single points on a crystal at several volumes in VASP (2 atoms): 370 s on 16 vCPUs (AMD EPYC).", "RPBE single points on a crystal at several volumes in VASP (2 atoms): 45 s on 16 vCPUs (AMD EPYC).", "BEEF-vdW single points on a crystal at several volumes in VASP (2 atoms): 384 s on 16 vCPUs (AMD EPYC).", "r²SCAN+rVV10 single points on a crystal at several volumes in VASP (2 atoms): 132 s on 16 vCPUs (AMD EPYC).", "a search with the learned potential PET-MAD, 6 runs (60 to 61 atoms): 21 to 1,925 s each on 16 vCPUs (AMD EPYC, Intel Xeon).", "rev-vdW-DF2 relaxation of a slab in VASP, with the learned potential PET-MAD choosing the steps, 14 runs (60 to 61 atoms): 1,338 to 3,143 s each on 16 vCPUs (AMD EPYC, Intel Xeon).", "rev-vdW-DF2 single point on a slab in VASP, with Bader's charges by critic2, 8 runs (60 to 61 atoms): 714 to 1,387 s each on 16 vCPUs (AMD EPYC, Intel Xeon).", "RPBE, BEEF-vdW and r²SCAN+rVV10 single points on a slab in VASP, 6 runs (60 to 61 atoms): 4,586 to 6,895 s each on 16 vCPUs (AMD EPYC, Intel Xeon).", "rev-vdW-DF2 test for spin in VASP (60 atoms): 2,128 s on 16 vCPUs (Intel Xeon).", "rev-vdW-DF2 test for spin, force constants of a guest, and single point without it in VASP, 5 runs (61 atoms): 3,716 to 6,398 s each on 16 vCPUs (AMD EPYC, Intel Xeon).", "rev-vdW-DF2 search for a saddle in VASP, with the learned potential PET-MAD choosing the steps, 5 runs (61 atoms): 2,297 to 4,677 s each on 16 vCPUs (AMD EPYC, Intel Xeon).", "rev-vdW-DF2 relaxations from a saddle's two sides in VASP, with the learned potential PET-MAD choosing the steps, 2 runs (61 atoms): 4,830 to 7,313 s each on 16 vCPUs (Intel Xeon).", "rev-vdW-DF2 band between two minima in VASP, with the learned potential PET-MAD choosing the steps (61 atoms): 13,967 s on 32 vCPUs (AMD EPYC).", "rev-vdW-DF2 relaxation of a molecule, and its single points in four functionals, in VASP, 2 runs (2 to 3 atoms): 132 to 209 s each on 16 vCPUs (AMD EPYC)."]}